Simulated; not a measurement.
{"material": "amorphous Mg₀.₆Al₀.₄O₁.₀₃N₀.₁₁ on GaN", "family": "amorphous insulators on GaN and silicon carbide", "design": {"channel": "GaN", "host": "Mg", "guest": "Al", "share": 0.4, "nitrogen": 0.1}, "what": "one cell of amorphous Mg₀.₆Al₀.₄O₁.₀₃N₀.₁₁", "formula": "Al24Mg36N6O63", "method": "Quenched from the melt with the learned potential PET-MAD, which also gave the vibrations, and relaxed with its cell in r²SCAN (our DFT code). The gap with vibrations is from one snapshot, so its difference from the gap at rest is noisy. A gap is at Γ. It passes over one filled level for every 20 anions, and up to as many empty ones that are spread over fewer than ten atoms. The optical permittivity is from r²SCAN in VASP.", "check_against_measurements": {"summary": "Barriers for holes were compared with 18 photoemission values from three groups, mostly of simple oxides on GaN. A change of insulator within one group's values was 0.63 eV off, against 1.03 eV for predicting no change, but among the metal oxides alone it was hardly better than predicting no change. Barriers for electrons failed the same check (1.6 eV off, no better than no change), and oxynitrides, the interface's own dipole and the other properties are unchecked.", "properties": {"barrier for holes": {"bar": "missed, with an error in a change of 0.63 eV, where 0.5 was allowed and predicting no change gives 1.03", "least_change_taken_as_resolved": "0.65 eV"}}, "failed": {"barrier for electrons": "an error in a change of 1.63 eV, against a bar of 0.50 and 1.60 for predicting no change"}}, "known_limit": "Against 12 measured cases on GaN and SiC, ten of this method's conduction edges were within about 0.8 eV, as often high as low. MgO's was about 3 eV too low, and that of an oxide of Al and Ti 1.5 eV too high. So a change in the barrier for electrons between insulators was no better than predicting none.", "caveats": ["By our own rule, a cell is partly crystallised if its cations' strongest Bragg peak is over half a perfect crystal's. Glassy ones have 0.15 to 0.4 of it, and some lie between.", "The hybrid's gaps of these glasses can miss those of real films by about 2 eV either way. Silica's is 9.9 eV against a measured 8.9 (Afanas'ev and Stesmans, 2000), and MgO's barriers on GaN are 2.3 eV for holes and 0.1 for electrons, against a measured 1.2 and 2.8 (Supardan and colleagues, 2019)."], "quench_ps": 14.4, "partly_crystallised": false, "density_g_cm3": 2.972, "optical_permittivity_zz": 2.951, "gap_ev": {"r2scan": 3.391, "hse06": 4.251, "dielectric_dependent_pbe0": 5.76, "dielectric_dependent_pbe0_with_vibrations": 5.739}, "cations": {"Al": {"anions_around": 4.417, "median_bond_angstrom": 1.806}, "Mg": {"anions_around": 4.528, "median_bond_angstrom": 2.037}}, "largest_force_left_ev_angstrom": 0.021, "structure_from_learned_potential": {"lattice_angstrom": [[11.385, 0.0, 0.0], [0.0, 11.385, 0.0], [0.0, 0.0, 11.385]], "sites_fractional": [["Mg", 0.4083, 0.4569, 0.9852], ["O", 0.1127, 0.422, 0.5289], ["O", 0.3732, 0.1604, 0.7627], ["O", 0.7656, 0.3539, 0.1079], ["Al", 0.8251, 0.7765, 0.2025], ["O", 0.3861, 0.3432, 0.5664], ["O", 0.0986, 0.6954, 0.0557], ["Mg", 0.366, 0.7564, 0.3547], ["O", 0.9527, 0.0835, 0.5163], ["Al", 0.2335, 0.6738, 0.9821], ["Mg", 0.872, 0.2402, 0.1857], ["Mg", 0.7185, 0.4016, 0.4787], ["Mg", 0.878, 0.3638, 0.97], ["Mg", 0.0935, 0.638, 0.2244], ["Al", 0.6038, 0.8991, 0.9527], ["Al", 0.9852, 0.4959, 0.5806], ["N", 0.9542, 0.4695, 0.7371], ["O", 0.1908, 0.9624, 0.1253], ["Al", 0.1909, 0.2804, 0.0025], ["Mg", 0.4861, 0.8006, 0.5853], ["O", 0.8366, 0.1762, 0.3375], ["O", 0.0076, 0.9728, 0.8564], ["O", 0.7469, 0.4221, 0.8553], ["O", 0.7073, 0.6115, 0.7605], ["Al", 0.6833, 0.6374, 0.6083], ["Mg", 0.8486, 0.583, 0.3843], ["O", 0.6685, 0.0876, 0.7253], ["Mg", 0.1004, 0.1031, 0.1707], ["O", 0.5796, 0.308, 0.7515], ["O", 0.6055, 0.1654, 0.9775], ["O", 0.1164, 0.8473, 0.6135], ["Al", 0.2476, 0.4051, 0.5944], ["O", 0.6562, 0.7909, 0.5956], ["O", 0.9523, 0.1263, 0.0809], ["Mg", 0.7936, 0.0593, 0.5987], ["Mg", 0.6329, 0.3364, 0.0019], ["O", 0.6243, 0.1069, 0.2379], ["N", 0.4771, 0.5039, 0.8257], ["O", 0.7726, 0.2531, 0.5913], ["O", 0.3929, 0.1639, 0.3596], ["Al", 0.632, 0.2164, 0.6466], ["Mg", 0.4765, 0.0485, 0.6861], ["O", 0.5334, 0.1599, 0.5482], ["O", 0.9214, 0.8507, 0.4476], ["N", 0.914, 0.6477, 0.235], ["O", 0.1619, 0.0768, 0.6064], ["Al", 0.6877, 0.1479, 0.3703], ["O", 0.9319, 0.704, 0.8406], ["Mg", 0.8603, 0.3026, 0.7342], ["O", 0.4026, 0.1155, 0.098], ["O", 0.3299, 0.3133, 0.9478], ["O", 0.8199, 0.9325, 0.2383], ["Mg", 0.9345, 0.2621, 0.4548], ["O", 0.427, 0.9133, 0.3071], ["Mg", 0.3731, 0.2458, 0.2049], ["O", 0.8713, 0.8078, 0.0503], ["Mg", 0.164, 0.9547, 0.9443], ["Al", 0.6199, 0.457, 0.761], ["O", 0.0958, 0.2382, 0.3835], ["O", 0.0262, 0.2293, 0.7475], ["Al", 0.2452, 0.9438, 0.6259], ["Mg", 0.0756, 0.7013, 0.7296], ["Mg", 0.2016, 0.1697, 0.7465], ["O", 0.1961, 0.2664, 0.1612], ["O", 0.745, 0.9712, 0.9273], ["O", 0.2219, 0.0024, 0.4007], ["Mg", 0.1512, 0.9009, 0.2808], ["Al", 0.9543, 0.6855, 0.0044], ["O", 0.6207, 0.2867, 0.3938], ["O", 0.8869, 0.5442, 0.99], ["Al", 0.114, 0.3514, 0.2744], ["Mg", 0.5466, 0.7461, 0.1193], ["O", 0.2209, 0.3639, 0.74], ["Mg", 0.8586, 0.4944, 0.1634], ["O", 0.2021, 0.6476, 0.8311], ["Mg", 0.3665, 0.9418, 0.1324], ["Mg", 0.587, 0.6446, 0.3337], ["O", 0.4327, 0.7445, 0.7447], ["Al", 0.7104, 0.1144, 0.8734], ["Al", 0.8464, 0.5591, 0.8314], ["Al", 0.3745, 0.8544, 0.8391], ["N", 0.3923, 0.9454, 0.5632], ["O", 0.8561, 0.9098, 0.6696], ["O", 0.6745, 0.7572, 0.2436], ["O", 0.9745, 0.3753, 0.2169], ["Mg", 0.0162, 0.9915, 0.6717], ["O", 0.6954, 0.5114, 0.3374], ["O", 0.2549, 0.9342, 0.7846], ["Al", 0.1045, 0.0931, 0.4468], ["Mg", 0.353, 0.5169, 0.2212], ["O", 0.0288, 0.0223, 0.3112], ["Al", 0.3743, 0.0152, 0.4145], ["Mg", 0.4043, 0.3294, 0.7684], ["O", 0.4481, 0.6598, 0.2314], ["O", 0.0614, 0.3489, 0.9473], ["Mg", 0.5551, 0.6633, 0.8372], ["Mg", 0.9949, 0.1417, 0.9057], ["O", 0.7298, 0.0098, 0.4427], ["Mg", 0.3772, 0.1437, 0.9302], ["O", 0.1799, 0.1368, 0.9353], ["O", 0.3177, 0.8111, 0.9789], ["O", 0.0438, 0.6402, 0.5568], ["O", 0.1863, 0.4911, 0.2917], ["O", 0.2975, 0.5532, 0.5809], ["O", 0.483, 0.6748, 0.4672], ["O", 0.6132, 0.7467, 0.9617], ["O", 0.8874, 0.4345, 0.4771], ["Al", 0.0618, 0.7791, 0.481], ["Al", 0.8074, 0.8176, 0.5534], ["Al", 0.5544, 0.0863, 0.1043], ["O", 0.6177, 0.4942, 0.5934], ["Mg", 0.4508, 0.5087, 0.5067], ["N", 0.5508, 0.9277, 0.0983], ["O", 0.4952, 0.953, 0.851], ["Mg", 0.8683, 0.8696, 0.8429], ["O", 0.5003, 0.38, 0.1145], ["O", 0.8147, 0.6585, 0.5339], ["N", 0.1704, 0.7412, 0.363], ["O", 0.3017, 0.5607, 0.0592], ["O", 0.4363, 0.4099, 0.3497], ["Al", 0.4633, 0.2679, 0.4487], ["Al", 0.0738, 0.3732, 0.7925], ["O", 0.8318, 0.2081, 0.8785], ["Mg", 0.6277, 0.9274, 0.2672], ["Al", 0.8848, 0.0027, 0.3703], ["Mg", 0.1801, 0.5756, 0.4495], ["Mg", 0.3389, 0.5982, 0.7437], ["Mg", 0.8613, 0.9795, 0.0753], ["Mg", 0.5951, 0.3952, 0.2573]]}, "structure_after_r2scan": {"lattice_angstrom": [[11.313, -0.053, 0.076], [-0.053, 11.677, 0.17], [0.076, 0.17, 11.06]], "sites_fractional": [["Mg", 0.4107, 0.4548, 0.9791], ["O", 0.1169, 0.4303, 0.5303], ["O", 0.3763, 0.1614, 0.7573], ["O", 0.7553, 0.3469, 0.1153], ["Al", 0.8268, 0.7803, 0.1953], ["O", 0.393, 0.3404, 0.5646], ["O", 0.1022, 0.6906, 0.0509], ["Mg", 0.3583, 0.7604, 0.3566], ["O", 0.9511, 0.0801, 0.5255], ["Al", 0.2391, 0.6684, 0.9819], ["Mg", 0.863, 0.2314, 0.1947], ["Mg", 0.7235, 0.4072, 0.4646], ["Mg", 0.8833, 0.3659, 0.9825], ["Mg", 0.0974, 0.6419, 0.2227], ["Al", 0.604, 0.8984, 0.9522], ["Al", 0.9869, 0.4949, 0.5809], ["N", 0.9557, 0.4707, 0.7407], ["O", 0.1845, 0.9624, 0.121], ["Al", 0.19, 0.2817, 0.001], ["Mg", 0.4916, 0.8111, 0.595], ["O", 0.8213, 0.1619, 0.3528], ["O", 0.9966, 0.9785, 0.866], ["O", 0.7458, 0.4193, 0.8557], ["O", 0.7099, 0.6035, 0.7474], ["Al", 0.6619, 0.6481, 0.592], ["Mg", 0.8584, 0.5952, 0.3802], ["O", 0.6673, 0.0923, 0.7267], ["Mg", 0.1016, 0.1063, 0.1645], ["O", 0.5824, 0.3092, 0.7458], ["O", 0.6021, 0.1606, 0.9806], ["O", 0.1208, 0.8407, 0.6213], ["Al", 0.2549, 0.4072, 0.5878], ["O", 0.6551, 0.7981, 0.6322], ["O", 0.9497, 0.1309, 0.0814], ["Mg", 0.795, 0.0507, 0.6093], ["Mg", 0.6366, 0.3281, 0.9893], ["O", 0.6147, 0.0944, 0.2532], ["N", 0.4799, 0.5044, 0.8146], ["O", 0.7805, 0.2601, 0.5885], ["O", 0.3915, 0.1695, 0.3597], ["Al", 0.639, 0.2196, 0.6429], ["Mg", 0.4808, 0.0463, 0.6904], ["O", 0.5628, 0.1544, 0.526], ["O", 0.9325, 0.8546, 0.4482], ["N", 0.9171, 0.6512, 0.2157], ["O", 0.1588, 0.0704, 0.6162], ["Al", 0.6666, 0.1487, 0.387], ["O", 0.9303, 0.6967, 0.8444], ["Mg", 0.8571, 0.3115, 0.7392], ["O", 0.3971, 0.1112, 0.1015], ["O", 0.3324, 0.3109, 0.9476], ["O", 0.8261, 0.9316, 0.2331], ["Mg", 0.9248, 0.2536, 0.4679], ["O", 0.4084, 0.9131, 0.3066], ["Mg", 0.3737, 0.2494, 0.1932], ["O", 0.8746, 0.8099, 0.04], ["Mg", 0.1538, 0.9622, 0.9432], ["Al", 0.624, 0.4581, 0.7517], ["O", 0.0902, 0.2431, 0.3961], ["O", 0.0254, 0.2385, 0.7432], ["Al", 0.2454, 0.9431, 0.6332], ["Mg", 0.0725, 0.6936, 0.7361], ["Mg", 0.2013, 0.1759, 0.7416], ["O", 0.1925, 0.2683, 0.1638], ["O", 0.7445, 0.9719, 0.9281], ["O", 0.216, 0.0071, 0.4058], ["Mg", 0.1461, 0.9071, 0.2857], ["Al", 0.9497, 0.6759, 0.0218], ["O", 0.6227, 0.2967, 0.3802], ["O", 0.8793, 0.5389, 0.9959], ["Al", 0.1069, 0.3522, 0.2772], ["Mg", 0.5353, 0.7495, 0.1207], ["O", 0.2253, 0.3633, 0.7374], ["Mg", 0.8442, 0.4903, 0.1749], ["O", 0.207, 0.6426, 0.8288], ["Mg", 0.3617, 0.9385, 0.1301], ["Mg", 0.6051, 0.6457, 0.3383], ["O", 0.4284, 0.745, 0.7489], ["Al", 0.7106, 0.1125, 0.8782], ["Al", 0.8452, 0.5578, 0.832], ["Al", 0.376, 0.8494, 0.847], ["N", 0.3939, 0.95, 0.5655], ["O", 0.857, 0.9039, 0.6743], ["O", 0.676, 0.7595, 0.235], ["O", 0.9653, 0.3683, 0.2179], ["Mg", 0.0141, 0.9791, 0.676], ["O", 0.7101, 0.5122, 0.3119], ["O", 0.2537, 0.9285, 0.7971], ["Al", 0.0997, 0.0962, 0.4516], ["Mg", 0.3534, 0.5194, 0.227], ["O", 0.0268, 0.0343, 0.3105], ["Al", 0.3694, 0.0192, 0.4122], ["Mg", 0.4075, 0.3289, 0.7636], ["O", 0.4492, 0.6591, 0.2521], ["O", 0.0627, 0.351, 0.9481], ["Mg", 0.5632, 0.6652, 0.8298], ["Mg", 0.9914, 0.1478, 0.9018], ["O", 0.7377, 0.9731, 0.4579], ["Mg", 0.3778, 0.1456, 0.93], ["O", 0.1759, 0.1417, 0.935], ["O", 0.3318, 0.7967, 0.9926], ["O", 0.0316, 0.6407, 0.5553], ["O", 0.1792, 0.4915, 0.2899], ["O", 0.3068, 0.5519, 0.5691], ["O", 0.5223, 0.6696, 0.496], ["O", 0.6119, 0.7491, 0.9598], ["O", 0.8897, 0.4461, 0.4727], ["Al", 0.0627, 0.7795, 0.4864], ["Al", 0.7903, 0.8354, 0.5448], ["Al", 0.549, 0.0801, 0.1116], ["O", 0.6269, 0.4884, 0.5827], ["Mg", 0.463, 0.5056, 0.5056], ["N", 0.548, 0.9269, 0.1005], ["O", 0.4946, 0.95, 0.8487], ["Mg", 0.8633, 0.8573, 0.8502], ["O", 0.5011, 0.3708, 0.1051], ["O", 0.7751, 0.6881, 0.4891], ["N", 0.171, 0.7426, 0.3637], ["O", 0.3106, 0.5579, 0.0602], ["O", 0.4391, 0.4157, 0.3457], ["Al", 0.4654, 0.278, 0.4356], ["Al", 0.0758, 0.3756, 0.789], ["O", 0.8275, 0.2099, 0.882], ["Mg", 0.6414, 0.9242, 0.2636], ["Al", 0.8845, 0.999, 0.3725], ["Mg", 0.1774, 0.5781, 0.4483], ["Mg", 0.3438, 0.5989, 0.7375], ["Mg", 0.8741, 0.9795, 0.0629], ["Mg", 0.608, 0.3959, 0.2362]]}, "run_times": ["r²SCAN and HSE06 on the channel's crystal in our DFT code (4 atoms): 11 s on 16 vCPUs (Intel Xeon).", "melt, quench and vibrations of the glass with PET-MAD, 6 runs (129 atoms): 2,549 to 3,671 s each on 4 vCPUs (AMD EPYC).", "r²SCAN relaxation of the glass in our DFT code, 6 runs (129 atoms): 149 to 691 s each on 16 vCPUs (Intel Xeon).", "levels of the glass in our DFT code, once with HSE06 and twice with dielectric-dependent PBE0, 6 runs (129 atoms): 318 to 436 s each on 16 vCPUs (Intel Xeon).", "melt and quench of the insulator on the channel with PET-MAD, 10 runs (316 atoms): 1,097 to 2,435 s each on 16 vCPUs (AMD EPYC, Intel Xeon).", "r²SCAN relaxation of the stack in our DFT code, 10 runs (406 atoms): 398 to 680 s each on 16 vCPUs (Intel Xeon)."]}